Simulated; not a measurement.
{"material": "amorphous B₀.₇Ge₀.₃O₁.₆₅ on GaN", "family": "amorphous insulators on GaN and silicon carbide", "design": {"channel": "GaN", "host": "B", "guest": "Ge", "share": 0.3, "nitrogen": 0}, "what": "one cell of amorphous B₀.₇Ge₀.₃O₁.₆₅", "formula": "B32Ge14O76", "method": "Quenched from the melt with the learned potential PET-MAD, which also gave the vibrations, and relaxed with its cell in r²SCAN (our DFT code). The gap with vibrations is from one snapshot, so its difference from the gap at rest is noisy. A gap is at Γ. It passes over one filled level for every 20 anions, and up to as many empty ones that are spread over fewer than ten atoms. The optical permittivity is from r²SCAN in VASP.", "check_against_measurements": {"summary": "Barriers for holes were compared with 18 photoemission values from three groups, mostly of simple oxides on GaN. A change of insulator within one group's values was 0.63 eV off, against 1.03 eV for predicting no change, but among the metal oxides alone it was hardly better than predicting no change. Barriers for electrons failed the same check (1.6 eV off, no better than no change), and oxynitrides, the interface's own dipole and the other properties are unchecked.", "properties": {"barrier for holes": {"bar": "missed, with an error in a change of 0.63 eV, where 0.5 was allowed and predicting no change gives 1.03", "least_change_taken_as_resolved": "0.65 eV"}}, "failed": {"barrier for electrons": "an error in a change of 1.63 eV, against a bar of 0.50 and 1.60 for predicting no change"}}, "known_limit": "Against 12 measured cases on GaN and SiC, ten of this method's conduction edges were within about 0.8 eV, as often high as low. MgO's was about 3 eV too low, and that of an oxide of Al and Ti 1.5 eV too high. So a change in the barrier for electrons between insulators was no better than predicting none.", "caveats": ["By our own rule, a cell is partly crystallised if its cations' strongest Bragg peak is over half a perfect crystal's. Glassy ones have 0.15 to 0.4 of it, and some lie between.", "The hybrid's gaps of these glasses can miss those of real films by about 2 eV either way. Silica's is 9.9 eV against a measured 8.9 (Afanas'ev and Stesmans, 2000), and MgO's barriers on GaN are 2.3 eV for holes and 0.1 for electrons, against a measured 1.2 and 2.8 (Supardan and colleagues, 2019)."], "quench_ps": 14.1, "partly_crystallised": false, "density_g_cm3": 2.272, "optical_permittivity_zz": 2.156, "gap_ev": {"r2scan": 5.305, "hse06": 6.54, "dielectric_dependent_pbe0": 9.635, "dielectric_dependent_pbe0_with_vibrations": 9.024}, "cations": {"B": {"anions_around": 3.0, "median_bond_angstrom": 1.367}, "Ge": {"anions_around": 4.0, "median_bond_angstrom": 1.743}}, "largest_force_left_ev_angstrom": 0.058, "structure_from_learned_potential": {"lattice_angstrom": [[12.276, 0.0, 0.0], [0.0, 12.276, 0.0], [0.0, 0.0, 12.276]], "sites_fractional": [["O", 0.9922, 0.1736, 0.096], ["O", 0.8685, 0.5549, 0.7622], ["O", 0.8446, 0.6293, 0.9933], ["O", 0.4888, 0.741, 0.7976], ["B", 0.5549, 0.5663, 0.2388], ["O", 0.142, 0.7559, 0.0009], ["O", 0.8927, 0.8088, 0.0282], ["B", 0.5947, 0.1995, 0.6599], ["B", 0.6784, 0.9284, 0.3801], ["Ge", 0.9578, 0.1249, 0.8764], ["O", 0.9266, 0.0798, 0.7443], ["O", 0.1832, 0.9748, 0.2944], ["O", 0.5949, 0.5564, 0.342], ["B", 0.8061, 0.282, 0.3365], ["O", 0.4286, 0.4704, 0.5325], ["B", 0.1818, 0.0865, 0.3011], ["O", 0.6881, 0.6369, 0.492], ["Ge", 0.2744, 0.7356, 0.0514], ["O", 0.5559, 0.8836, 0.123], ["B", 0.9676, 0.5055, 0.7541], ["O", 0.7508, 0.9251, 0.4612], ["O", 0.3182, 0.6199, 0.5015], ["O", 0.2805, 0.851, 0.1351], ["B", 0.6565, 0.1845, 0.8409], ["O", 0.31, 0.0322, 0.7274], ["O", 0.1945, 0.6065, 0.2933], ["B", 0.5129, 0.3693, 0.2005], ["O", 0.2628, 0.4525, 0.7721], ["O", 0.3405, 0.997, 0.4659], ["O", 0.2424, 0.6817, 0.7189], ["B", 0.9419, 0.9742, 0.7126], ["B", 0.4719, 0.7306, 0.9075], ["O", 0.6173, 0.2178, 0.5523], ["O", 0.6619, 0.887, 0.8216], ["B", 0.2664, 0.9718, 0.8094], ["B", 0.6061, 0.6864, 0.5487], ["O", 0.8953, 0.0226, 0.9528], ["O", 0.3628, 0.8195, 0.3945], ["B", 0.6887, 0.5772, 0.3989], ["O", 0.0951, 0.7636, 0.2346], ["Ge", 0.9237, 0.9413, 0.0652], ["O", 0.1535, 0.5912, 0.9055], ["O", 0.4983, 0.1561, 0.6962], ["O", 0.5657, 0.289, 0.1448], ["Ge", 0.3585, 0.1561, 0.6794], ["O", 0.8576, 0.0031, 0.1753], ["Ge", 0.8397, 0.4988, 0.0516], ["O", 0.2363, 0.1386, 0.3812], ["B", 0.3011, 0.1006, 0.4628], ["O", 0.797, 0.1427, 0.5257], ["B", 0.7167, 0.2158, 0.502], ["B", 0.8225, 0.4806, 0.2762], ["O", 0.4204, 0.973, 0.2924], ["O", 0.7691, 0.2009, 0.0919], ["O", 0.322, 0.1715, 0.5442], ["O", 0.9802, 0.4042, 0.8001], ["B", 0.259, 0.5624, 0.2137], ["B", 0.8227, 0.7247, 0.0481], ["O", 0.7372, 0.2919, 0.4224], ["O", 0.5009, 0.6522, 0.5487], ["O", 0.6161, 0.8379, 0.3508], ["O", 0.7368, 0.7363, 0.1181], ["O", 0.8262, 0.3694, 0.2698], ["O", 0.3022, 0.3903, 0.4061], ["B", 0.4199, 0.581, 0.5271], ["Ge", 0.1783, 0.5649, 0.767], ["O", 0.7864, 0.5362, 0.3648], ["O", 0.9023, 0.2538, 0.8929], ["O", 0.2491, 0.0151, 0.9123], ["Ge", 0.6732, 0.2954, 0.0513], ["O", 0.5327, 0.4772, 0.1774], ["O", 0.564, 0.7138, 0.9692], ["B", 0.1063, 0.6917, 0.9191], ["B", 0.817, 0.6533, 0.7684], ["B", 0.0972, 0.1483, 0.1265], ["O", 0.9379, 0.4196, 0.9878], ["O", 0.631, 0.2532, 0.9238], ["O", 0.5322, 0.6679, 0.198], ["O", 0.0626, 0.9476, 0.0963], ["O", 0.1499, 0.7466, 0.4181], ["O", 0.8619, 0.5362, 0.1881], ["O", 0.6666, 0.0739, 0.8565], ["B", 0.2799, 0.368, 0.7017], ["B", 0.3711, 0.9295, 0.3836], ["O", 0.7156, 0.4313, 0.0393], ["B", 0.9634, 0.7924, 0.7937], ["Ge", 0.8702, 0.1466, 0.1723], ["O", 0.1201, 0.15, 0.2346], ["O", 0.8551, 0.1858, 0.3079], ["O", 0.1799, 0.1268, 0.0542], ["Ge", 0.7834, 0.0088, 0.5696], ["O", 0.6838, 0.009, 0.6719], ["O", 0.9942, 0.8982, 0.7764], ["O", 0.3013, 0.4606, 0.2259], ["O", 0.267, 0.3803, 0.5921], ["O", 0.0538, 0.5497, 0.698], ["O", 0.4393, 0.3403, 0.279], ["O", 0.9015, 0.9444, 0.614], ["O", 0.7068, 0.6517, 0.784], ["B", 0.1756, 0.0899, 0.9484], ["B", 0.3328, 0.4125, 0.5093], ["B", 0.6723, 0.9906, 0.7818], ["Ge", 0.6244, 0.7656, 0.7556], ["O", 0.3071, 0.2701, 0.7482], ["O", 0.6497, 0.0182, 0.3156], ["O", 0.6684, 0.2283, 0.7381], ["O", 0.8657, 0.754, 0.7571], ["O", 0.3691, 0.7373, 0.9473], ["O", 0.6317, 0.7736, 0.6141], ["O", 0.2446, 0.863, 0.7939], ["B", 0.1465, 0.7047, 0.3151], ["B", 0.3475, 0.3983, 0.3057], ["O", 0.2614, 0.8328, 0.6039], ["O", 0.0289, 0.7223, 0.8474], ["B", 0.9388, 0.3593, 0.8933], ["Ge", 0.5491, 0.9288, 0.257], ["B", 0.2498, 0.7924, 0.707], ["Ge", 0.5969, 0.7482, 0.1019], ["Ge", 0.1518, 0.8859, 0.1872], ["Ge", 0.2748, 0.754, 0.4867], ["O", 0.2896, 0.6135, 0.1202], ["O", 0.0991, 0.1285, 0.877]]}, "structure_after_r2scan": {"lattice_angstrom": [[12.438, -0.066, 0.32], [-0.066, 12.044, -0.049], [0.32, -0.049, 12.592]], "sites_fractional": [["O", 0.9818, 0.1719, 0.0964], ["O", 0.8764, 0.5417, 0.7805], ["O", 0.814, 0.6261, 0.9968], ["O", 0.5043, 0.7411, 0.8033], ["B", 0.5879, 0.5415, 0.2347], ["O", 0.1522, 0.758, 0.0083], ["O", 0.9024, 0.7915, 0.0404], ["B", 0.5642, 0.1948, 0.6373], ["B", 0.6804, 0.9254, 0.3874], ["Ge", 0.9567, 0.1155, 0.8752], ["O", 0.9218, 0.0718, 0.7477], ["O", 0.1707, 0.9897, 0.291], ["O", 0.6216, 0.6063, 0.3165], ["B", 0.8174, 0.2767, 0.3382], ["O", 0.4422, 0.4878, 0.5123], ["B", 0.1549, 0.1017, 0.3026], ["O", 0.6919, 0.6402, 0.4853], ["Ge", 0.2834, 0.7509, 0.0532], ["O", 0.5175, 0.828, 0.1761], ["B", 0.9771, 0.4976, 0.7685], ["O", 0.7618, 0.9343, 0.4534], ["O", 0.3295, 0.6363, 0.4906], ["O", 0.2783, 0.8693, 0.1345], ["B", 0.6199, 0.1775, 0.8339], ["O", 0.328, 0.0321, 0.737], ["O", 0.2124, 0.6213, 0.2964], ["B", 0.52, 0.3418, 0.2113], ["O", 0.2714, 0.4578, 0.7625], ["O", 0.3081, 0.0211, 0.4571], ["O", 0.2449, 0.6846, 0.7019], ["B", 0.94, 0.966, 0.7105], ["B", 0.4806, 0.7432, 0.9112], ["O", 0.6398, 0.226, 0.5606], ["O", 0.6836, 0.8836, 0.8113], ["B", 0.2686, 0.9727, 0.8107], ["B", 0.614, 0.6946, 0.5448], ["O", 0.9048, 0.0044, 0.9504], ["O", 0.3604, 0.8434, 0.3927], ["B", 0.6982, 0.5888, 0.3894], ["O", 0.1006, 0.7693, 0.2443], ["Ge", 0.9263, 0.9311, 0.0661], ["O", 0.1718, 0.6012, 0.9001], ["O", 0.4673, 0.1584, 0.6014], ["O", 0.5524, 0.27, 0.133], ["Ge", 0.3384, 0.1529, 0.6633], ["O", 0.8486, 0.9943, 0.1671], ["Ge", 0.8202, 0.4924, 0.0493], ["O", 0.1808, 0.1513, 0.396], ["B", 0.243, 0.1101, 0.4727], ["O", 0.8139, 0.1412, 0.5351], ["B", 0.7392, 0.2186, 0.5123], ["B", 0.8184, 0.4719, 0.2737], ["O", 0.4357, 0.0014, 0.3118], ["O", 0.7601, 0.19, 0.0864], ["O", 0.2383, 0.1579, 0.5711], ["O", 0.9927, 0.3952, 0.812], ["B", 0.2816, 0.5811, 0.2182], ["B", 0.8132, 0.725, 0.0527], ["O", 0.7667, 0.295, 0.4343], ["O", 0.5062, 0.6736, 0.5421], ["O", 0.5974, 0.8464, 0.3986], ["O", 0.7279, 0.761, 0.1163], ["O", 0.8421, 0.3616, 0.2683], ["O", 0.3122, 0.3993, 0.4044], ["B", 0.4296, 0.6003, 0.5145], ["Ge", 0.1866, 0.5695, 0.7648], ["O", 0.7846, 0.5227, 0.366], ["O", 0.899, 0.2452, 0.8989], ["O", 0.2412, 0.016, 0.9101], ["Ge", 0.6637, 0.2787, 0.0427], ["O", 0.5839, 0.4294, 0.2435], ["O", 0.5666, 0.7343, 0.9739], ["B", 0.1208, 0.6996, 0.9226], ["B", 0.8275, 0.643, 0.7804], ["B", 0.0863, 0.1538, 0.1234], ["O", 0.9257, 0.4182, 0.9896], ["O", 0.6184, 0.2492, 0.9181], ["O", 0.5576, 0.5913, 0.1442], ["O", 0.0592, 0.9479, 0.1022], ["O", 0.155, 0.758, 0.422], ["O", 0.8323, 0.5323, 0.1824], ["O", 0.6577, 0.0717, 0.8449], ["B", 0.2957, 0.371, 0.6959], ["B", 0.3633, 0.9572, 0.3858], ["O", 0.7027, 0.4182, 0.0318], ["B", 0.9759, 0.7891, 0.7984], ["Ge", 0.8571, 0.1396, 0.1666], ["O", 0.1099, 0.1647, 0.228], ["O", 0.8407, 0.1722, 0.3014], ["O", 0.1676, 0.1326, 0.0481], ["Ge", 0.7863, 0.0039, 0.5701], ["O", 0.678, 0.0099, 0.6646], ["O", 0.0031, 0.8936, 0.7635], ["O", 0.3329, 0.4829, 0.2314], ["O", 0.2968, 0.3805, 0.588], ["O", 0.0603, 0.5491, 0.7118], ["O", 0.4252, 0.3224, 0.2675], ["O", 0.8951, 0.934, 0.6185], ["O", 0.7173, 0.6433, 0.7854], ["B", 0.1675, 0.0926, 0.9454], ["B", 0.3501, 0.4227, 0.501], ["B", 0.6736, 0.9879, 0.7719], ["Ge", 0.6395, 0.7582, 0.7564], ["O", 0.316, 0.2717, 0.7423], ["O", 0.6645, 0.99, 0.298], ["O", 0.578, 0.2137, 0.7428], ["O", 0.8802, 0.7434, 0.7721], ["O", 0.3763, 0.7568, 0.9463], ["O", 0.6477, 0.7696, 0.619], ["O", 0.2452, 0.8624, 0.7911], ["B", 0.1557, 0.716, 0.3204], ["B", 0.3555, 0.4035, 0.3032], ["O", 0.2631, 0.846, 0.6023], ["O", 0.0422, 0.7334, 0.8603], ["B", 0.938, 0.352, 0.8999], ["Ge", 0.5425, 0.9114, 0.2851], ["B", 0.2514, 0.7981, 0.7006], ["Ge", 0.5923, 0.7265, 0.1072], ["Ge", 0.1483, 0.8947, 0.1894], ["Ge", 0.2771, 0.769, 0.4845], ["O", 0.3096, 0.6321, 0.124], ["O", 0.0956, 0.1286, 0.8741]]}, "run_times": ["r²SCAN and HSE06 on the channel's crystal in our DFT code (4 atoms): 11 s on 16 vCPUs (Intel Xeon).", "melt, quench and vibrations of the glass with PET-MAD, 6 runs (122 atoms): 2,634 to 3,146 s each on 4 vCPUs (AMD EPYC).", "r²SCAN relaxation of the glass in our DFT code, 6 runs (122 atoms): 515 to 934 s each on 16 vCPUs (AMD EPYC, Intel Xeon).", "levels of the glass in our DFT code, once with HSE06 and twice with dielectric-dependent PBE0, 6 runs (122 atoms): 294 to 739 s each on 16 vCPUs (AMD EPYC, Intel Xeon).", "melt and quench of the insulator on the channel with PET-MAD, 10 runs (307 atoms): 1,270 to 3,228 s each on 16 vCPUs (AMD EPYC).", "r²SCAN relaxation of the stack in our DFT code, 10 runs (397 atoms): 506 to 1,417 s each on 16 vCPUs (Intel Xeon)."]}